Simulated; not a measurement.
{"material": "amorphous Si₇₀N₂₂H₈ at 2.144 g/cm³", "nominal_atomic_percent": {"H": 8.0, "N": 22.0, "Si": 70.0}, "how_its_cells_were_made": "Learned potentials (NEPs) cooled 6 melts of about 107 atoms (starting temperature 3000 to 3600 K) at 6.7 to 110 K/ps, at the stated density. Of several coolings of each, the amorphous one of lowest energy was annealed by the learned potential PET-MAD. The amorphous ones were 6 from NEP89. VASP, in r²SCAN+rVV10 without spin, then relaxed each glass's atoms at 0 K. Springs hindered gas molecules from forming while it was hot. The density is an input. So fast a quench leaves far more dangling bonds than a real film has, and the composition may really crystallise or unmix.", "cell": "Number 6 of 6. One cell's values scatter about the glass's.", "atoms_in_the_cell": {"H": 8, "N": 24, "Si": 75}, "structure": {"method": "A learned potential's quench, last relaxed in r²SCAN+rVV10 by our DFT code.", "cubic_cell_side_angstrom": 12.381, "positions_angstrom": {"H": [[3.73, 5.39, 3.12], [6.77, 10.46, 3.38], [8.53, 7.28, 3.78], [10.18, 8.72, 0.18], [8.55, 7.98, 1.79], [7.38, 7.4, 10.86], [9.86, 3.35, 9.1], [7.76, 1.76, 2.6]], "N": [[7.85, 7.17, 4.53], [9.7, 10.63, 9.21], [9.65, 10.38, 2.19], [9.07, 12.2, 4.22], [11.29, 9.28, 7.28], [1.35, 7.36, 2.48], [12.06, 8.73, 9.83], [10.8, 0.6, 2.0], [8.86, 4.49, 5.5], [3.42, 8.18, 4.41], [7.3, 6.27, 7.08], [5.81, 8.43, 5.96], [12.05, 10.74, 3.36], [0.46, 8.54, 4.93], [11.11, 8.18, 2.61], [0.97, 7.39, 7.53], [9.91, 6.97, 6.42], [5.81, 7.93, 8.72], [10.38, 2.29, 4.59], [10.01, 9.45, 4.88], [1.76, 6.12, 5.14], [7.42, 9.86, 3.9], [3.68, 7.0, 7.13], [8.25, 9.0, 7.41]], "Si": [[1.77, 7.56, 4.17], [0.81, 4.66, 4.8], [9.44, 4.78, 9.3], [3.92, 5.32, 10.29], [6.21, 2.66, 4.99], [2.08, 7.83, 0.9], [3.89, 0.7, 10.19], [0.55, 0.64, 6.62], [8.49, 6.16, 5.81], [4.69, 8.12, 3.1], [4.67, 5.98, 2.1], [12.06, 6.82, 2.13], [7.07, 4.07, 11.89], [5.65, 0.21, 5.15], [0.9, 8.83, 11.2], [7.91, 3.31, 6.54], [6.66, 8.52, 10.16], [9.44, 12.37, 9.61], [0.14, 12.16, 4.33], [9.64, 3.8, 4.08], [11.17, 11.25, 1.89], [8.1, 10.01, 8.87], [6.05, 4.13, 1.72], [2.54, 2.13, 6.46], [11.05, 2.13, 6.27], [11.0, 1.71, 0.6], [0.13, 11.02, 12.27], [7.97, 0.53, 5.39], [11.47, 0.37, 10.93], [2.56, 11.41, 9.05], [8.1, 3.21, 2.39], [4.15, 7.31, 8.81], [0.5, 8.81, 6.66], [11.33, 10.03, 8.88], [7.08, 12.28, 9.79], [1.93, 4.03, 10.02], [4.23, 0.55, 3.12], [11.66, 5.65, 0.04], [2.33, 2.91, 4.23], [3.24, 5.81, 0.19], [0.29, 12.04, 8.88], [2.12, 6.23, 6.86], [10.51, 0.79, 3.75], [11.59, 4.79, 3.15], [9.81, 8.75, 1.62], [4.11, 2.89, 2.6], [11.54, 9.2, 3.97], [2.49, 3.6, 0.89], [4.07, 11.72, 1.13], [1.73, 4.0, 7.71], [4.87, 1.71, 6.76], [9.1, 1.35, 7.38], [2.6, 9.99, 7.21], [5.64, 1.69, 8.98], [11.97, 4.21, 6.81], [0.79, 5.97, 10.7], [7.37, 4.88, 8.18], [2.97, 9.16, 9.98], [1.84, 0.25, 0.68], [9.39, 5.07, 11.67], [5.89, 4.02, 9.81], [9.05, 2.98, 0.23], [6.63, 8.41, 4.41], [12.3, 7.18, 8.95], [4.88, 9.48, 11.39], [0.0, 3.65, 1.18], [3.97, 9.35, 1.21], [4.08, 8.33, 6.04], [2.36, 2.08, 11.45], [9.02, 10.48, 3.84], [5.36, 11.78, 11.46], [1.85, 0.86, 3.11], [6.8, 7.9, 7.3], [10.71, 6.03, 7.73], [9.81, 8.72, 6.48]]}}, "density": {"method": "It's an input.", "g_per_cm3": 2.14}, "pressure": {"method": "The static pressure at that density, in r²SCAN+rVV10 by our DFT code.", "known_error": "It was within 1.5 GPa of VASP's in 19 films. It depends on the quench, and isn't a prediction of a deposited film's stress.", "gpa": -4.7}, "thermal_conductivity": {"method": "Calculated by the harmonic theory of Allen and Feldman, in r²SCAN+rVV10 without spin, by our plane-wave PAW DFT code. That relaxed the cell's atoms again at its volume, to 0.003 eV/Å, and found its force constants by perturbation theory, at 500 eV and the k-point (¼, ¼, ¼). They were interpolated to 4×4×4 wavevectors. The long-ranged forces of the Born charges are left out in this cell, where the filled and empty levels at that k-point, which may be a defect's, lie within 0.5 eV, and the levels there are smeared by 0.05 eV. A mode's diffusivity sums its couplings to the others by the heat flux, and we gave that sum's delta function a Gaussian's standard deviation of 1.2 meV, which is four spacings of the lower half of the modes. The modes have Bose–Einstein statistics, and the structure is frozen at every temperature. Anharmonicity, the long free paths of sound waves, any electrons' heat and a film's interfaces are left out.", "known_error": "It failed its check, and can read far too low. For 17 films of silicon nitride, silicon and carbon at room temperature, it gave a median 0.7 of the measured value, and 0.4 to 1.0 for eight in ten. It told them apart no better than one constant does. Hydrogenated silicon came out at a third of the measured value, and a bulk diamond-like carbon at under a tenth. Three carbon films read 0.8 to 1.5 at room temperature, and 0.4 to 0.9 at 100 K.", "cautions": ["Some of these results are doubtful; see the notes after them."], "at_300_k_w_per_m_k": 0.686, "along_x_y_and_z_at_300_k_w_per_m_k": [0.752, 0.621, 0.686], "by_temperature_w_per_m_k": {"100 K": 0.382, "150 K": 0.521, "200 K": 0.604, "250 K": 0.654, "300 K": 0.686, "400 K": 0.723, "500 K": 0.743, "600 K": 0.754}, "notes_on_the_results": {"cautions": ["In this cell, halving or doubling the Gaussian changes the value at 100 K by 12%."]}}, "run_times": ["r²SCAN+rVV10 relaxation, perturbation theory and Allen–Feldman sums in our DFT code (107 atoms): 1,900 s on 16 vCPUs (AMD EPYC)."]}